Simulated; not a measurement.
{"title": "Sc dissolved in hexagonal VN", "series": ["Guests in hexagonal VN, on the V site", "Sc in conducting nitrides, on a metal's site"], "method": "Plane-wave PAW DFT in our DFT code, in a neutral periodic cell of the ideal crystal, of fixed size, at 0 K, with no zero-point energy or spin–orbit coupling. The learned potential PET-OMat-S 1.0 proposed starting structures, and gives none of the values. r²SCAN relaxed them with quicker settings: a 2×2×2 k-mesh, a smearing of 0.2 eV, coarser grids, larger cores for a host's late metals, and plane waves that fade out around 390 eV. r²SCAN's energies are single points at those structures, on a 6×6×6 mesh (interpolated from a coarser one) with that cutoff at 510 eV and a search for lower electronic and magnetic states, and are extrapolated from a smearing of 0.1 eV to none. PBEsol, RPBE and optB86b-vdW gave single points on the coarse mesh, with spin only where r²SCAN has moments and with those structures stretched to each one's own lattice, and take r²SCAN's correction for the mesh.", "definitions": "A solution energy is that of putting one guest atom in the crystal, and is positive where that costs energy. The guest comes from hexagonal close-packed Sc. A removed host atom goes to a reservoir at either of two limits. Each is where the host meets that pure element (body-centred cubic V; N₂ gas) or, if that comes first, where the other element's vacancies cost nothing. Each method has its own limits, which are named as in r²SCAN. These are outer bounds, which ignore antisites, the host's other compounds and any that the guest would form. A relaxation volume is by how much the defect would swell the crystal at a fixed shape (which the bulk modulus also assumes), from the cell's pressure. The strain energy is roughly what that swelling would take off the solution energy, and hasn't been taken off. A route's highest saddle includes the making of any vacancy, and so is its activation energy in equilibrium, along its easiest direction. Routes and sites that aren't listed aren't compared, and may be lower.", "known_errors": "These solution energies haven't been checked against measurements. In compounds, activation energies were on average 51% off the measured ones, and 9 of 10 were too high. That misses our mark for the values. In tests, a final mesh 1.6 times as dense moved 9 solution energies by 0.03 eV on average (0.9% of their size, and 0.06 eV at most). Cells of twice the size moved 15 solution energies by 0.05 eV on average (1.4% of their size, and 0.19 eV at most). VASP in our DFT code's place moved 9 solution energies by 0.01 eV on average (0.3% of their size, and 0.03 eV at most).", "doubts": ["Some of these results are doubtful; see the notes after them."], "host": {"name": "hexagonal VN", "structure": "WC type", "space_group": "P-6m2 (187)", "r²SCAN lattice constants, Å": [2.728, 2.728, 2.633], "r²SCAN bulk modulus, GPa": 359, "supercell": "128 sites, at least 10.53 Å from their images", "formation energy, eV per atom": {"r²SCAN": -1.35, "PBEsol": -1.38, "RPBE": -0.97, "optB86b-vdW": -1.37}, "r²SCAN mean Bader charges, e": {"V": 1.49, "N": -1.49}, "r²SCAN chemical potentials, in eV from the pure elements'": {"V-rich": {"V": 0.0, "N": -2.71}, "N-rich": {"V": -2.71, "N": 0.0}}}, "sites": {"on the V site": {"solution energy, eV": {"against pure V": {"r²SCAN": 1.14, "PBEsol": 1.21, "RPBE": 1.07, "optB86b-vdW": 1.03}, "V-rich": {"r²SCAN": 1.14, "PBEsol": 1.21, "RPBE": 1.07, "optB86b-vdW": 1.03}, "N-rich": {"r²SCAN": -1.56, "PBEsol": -1.55, "RPBE": -0.87, "optB86b-vdW": -1.71}}, "agreement": "r²SCAN, PBEsol, RPBE and optB86b-vdW put its value against pure V from 1.03 to 1.21 eV, a spread of 16% of r²SCAN's value.", "in r²SCAN": {"guest's nearest atoms' distances, Å": {"N": [2.13, 2.13, 2.13, 2.13, 2.13, 2.13], "V": [2.65, 2.65, 2.76, 2.76, 2.77, 2.77, 2.77, 2.77]}, "guest's Bader charge, e": 1.64, "guest's Bader volume, Å³": 7.8, "guest's moment, μB": 0.13, "relaxation volume, Å³": 5.6, "those distances in the perfect crystal, Å": {"N": [2.05, 2.05, 2.05, 2.05, 2.05, 2.05], "V": [2.63, 2.63]}, "guest's distance from the site, Å": 0.0, "largest move of a host atom, Å": 0.08, "strain energy of the fixed cell, eV": 0.03, "atoms around the guest (x y z from it, Å)": "N -1.41 -0.81 1.38; N -1.41 -0.81 -1.38; N 0.00 1.63 1.38; N 0.00 1.63 -1.38; N 1.41 -0.81 1.38; N 1.41 -0.81 -1.38; V 0.00 0.00 -2.65; V 0.00 0.00 2.65; V -2.76 -0.01 0.00; V -1.38 2.40 0.00; V -1.39 -2.39 0.00; V 1.38 2.40 0.00; V 1.39 -2.39 0.00; V 2.77 0.00 0.00; N -2.73 1.58 1.31; N -2.73 1.58 -1.31; N 0.00 -3.15 -1.31; N 0.00 -3.15 1.31; N 2.73 1.58 -1.31; N 2.73 1.58 1.31"}}}, "compared": {"V-rich": {"each route's highest saddle over the guest on its lowest site, eV": {"by V vacancies": {"r²SCAN": 6.42, "PBEsol": 6.85, "RPBE": 5.83, "optB86b-vdW": 6.65}}}, "N-rich": {"each route's highest saddle over the guest on its lowest site, eV": {"by V vacancies": {"r²SCAN": 3.71, "PBEsol": 4.09, "RPBE": 3.88, "optB86b-vdW": 3.91}}}}, "notes_on_the_results": {"doubts": ["The route by V vacancies has doubts, which its own record lists."]}, "run_times": ["r²SCAN relaxation of the perfect supercell, in our DFT code (128 atoms): 50 s on 16 vCPUs (AMD EPYC).", "r²SCAN single points at the full cutoff, on the fine mesh with a search for lower electronic states, and on the coarse mesh, in our DFT code (128 atoms): 379 s on 32 vCPUs (AMD EPYC).", "single points in PBEsol, RPBE, optB86b-vdW, in our DFT code (128 atoms): 97 s on 8 vCPUs (AMD EPYC).", "relaxations of a reference crystal or molecule in each functional, in our DFT code, 8 runs (1 to 2 atoms): 7 to 26 s each on 8 vCPUs (AMD EPYC).", "a search for single sites' forms with the learned potential PET-OMat-S 1.0, which only proposes structures (128 atoms): 55 s on 4 vCPUs (AMD EPYC).", "r²SCAN relaxations of one site, in our DFT code (128 atoms): 103 s on 8 vCPUs (AMD EPYC 9755).", "r²SCAN single points at the full cutoff, on the fine mesh with a search for lower electronic states, and on the coarse mesh, in our DFT code (128 atoms): 75 s on one H100.", "single points in PBEsol, RPBE, optB86b-vdW, in our DFT code (128 atoms): 28 s on one H100."]}